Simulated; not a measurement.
{"formula": "MgB2S4O16", "space_group": "C2/c", "property": "band gap under pressure", "method": {"name": "r²SCAN, from cells of slightly less and more volume with the shape and atoms relaxed, at 0 K", "program": "dft", "known_error": "In our tests of r²SCAN on nine mostly stiff crystals without moments, the gap's dE/d ln V was on average 1.0 eV from the measured one and its dE/dP 7 meV per GPa, though a soft crystal's error per GPa can be many times that."}, "notes": ["The remaining notes are on the crystal's structure and ground state.", "The gap in r²SCAN is typically 20 to 30% too narrow, by our tests."], "structure": {"cell": {"a": 17.484, "b": 5.355, "c": 14.377, "beta": 126.06}, "sites": [["Mg", "4e", 0, 0.0916, 0.25], ["B", "8f", 0.2321, 0.2264, 0.1254], ["S", "8f", 0.1312, 0.0764, 0.6657], ["S", "8f", 0.1347, 0.4165, 0.906], ["O", "8f", 0.0778, 0.291, 0.6038], ["O", "8f", 0.0793, 0.3606, 0.3728], ["O", "8f", 0.0839, 0.1844, 0.8684], ["O", "8f", 0.0919, 0.0897, 0.2071], ["O", "8f", 0.1503, 0.0761, 0.0912], ["O", "8f", 0.1955, 0.4442, 0.8626], ["O", "8f", 0.2048, 0.4193, 0.0368], ["O", "8f", 0.2334, 0.1432, 0.7682]], "relaxed_in": "r²SCAN", "starting_structure": "a calculated one from the Open Quantum Materials Database"}, "values": {"gap_slope_with_pressure_meV_per_GPa": 74.3, "gap_slope_with_log_volume_eV": -2.49, "least_direct_gap_slope_with_log_volume_eV": -2.29, "hydrostatic_bulk_modulus_GPa": 33.6}, "ground_state": {"method": "r²SCAN", "program": "dft", "energy_above_hull_meV_per_atom": 0, "band_gap_eV": 7.23, "magnetic_order": "none"}, "notes_on_the_results": {"notes": ["With 2% less and more volume (steps of 0.02 in ln V), and the shape and atoms relaxed, the pressure changes by +0.70 and −0.64 GPa, which is a bulk modulus of 33.6 GPa. Each 1% of volume changes a by 0.22%, b by 0.33% and c by 0.27%, and the angles too.", "The r²SCAN gap changes by +49 meV when squeezed and by −51 meV when stretched, so dE/d ln V is −2.49 eV and dE/dP is 74.3 meV per GPa.", "The least direct gap changes by +44 meV when squeezed and by −47 meV when stretched, so its dE/d ln V is −2.29 eV and its dE/dP is 68.3 meV per GPa."]}, "run_times": {"this_property": ["r²SCAN relaxation in a fixed cell, 7 runs (46 atoms, 108 k-points): from 44 s (4 steps) to 88 s (6 steps) on 16 vCPUs, summing to 7.9 min.", "r²SCAN single point with band energies, 3 runs (46 atoms, 20 k-points): from 14 s (bands at 28 k-points) to 15 s (bands at 27 k-points) on 16 vCPUs, summing to 43 s.", "Together these used 2.3 vCPU-hours."]}}